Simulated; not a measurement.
{"title": "SiH₂Cl* → SiH₂* + Cl*, at the two atoms of one dimer (Ge–SiH₂Cl and Ge–Cl) on Ge(001)-2×1, strained by −1.5% in its plane", "sort": "decomposition of an adsorbed fragment", "process": "epitaxy on Ge from the vapour, or its doping, pretreatment or contamination", "equation": "SiH₂Cl* → SiH₂* + Cl*", "surface": "Ge(001)-2×1, strained by −1.5% in its plane: rows of dimers, eight to a cell. It is clean but for the reacting site. The site is the two atoms of one dimer (Ge and Ge), of which the first bears SiH₂Cl and the second Cl. In the equation, * marks a group on the surface.", "series": [{"series": "decomposition of an adsorbed fragment, as the strain changes (reaction: SiH₂Cl* → SiH₂* + Cl*; crystal: Ge; face: (001)-2×1; cover of the other sites: none; other atom's group: Cl; at the two atoms of one dimer (Ge–SiH₂Cl and Ge–Cl))", "what_changes": "the strain", "here": "strained by −1.5% in its plane"}, {"series": "decomposition of an adsorbed fragment, as the crystal changes (reaction: SiH₂Cl* → SiH₂* + Cl*; face: (001)-2×1; cover of the other sites: none; site: the two atoms of one dimer; other atom's group: Cl; strain: strained by −1.5% in its plane)", "what_changes": "the crystal", "here": "Ge, at the two atoms of one dimer (Ge–SiH₂Cl and Ge–Cl)"}, {"series": "decomposition of an adsorbed fragment, as the reaction changes (crystal: Ge; face: (001)-2×1; cover of the other sites: none; other atom's group: Cl; strain: strained by −1.5% in its plane; at the two atoms of one dimer (Ge–SiH₂Cl and Ge–Cl))", "what_changes": "the reaction", "here": "SiH₂Cl* → SiH₂* + Cl*"}], "method": {"slab": "The slab has 7 atomic layers, and was built, before its strain, at the bulk's r²SCAN+rVV10 lattice constants. Its lowest two layers are held, as is the underside's ending of H. The top's reconstruction and cover were chosen, and weren't tested against others. For this record DFT relaxed all but the 64 held atoms of the slab's 149 (Ge₁₁₂SiH₃₄Cl₂), in a periodic cell of 15.76 by 15.76 Å at 90° (2.48 nm²) that is 25 Å high.", "dft": "Plane-wave PAW DFT in our DFT code, with a cutoff of 510 eV (around which the plane waves fade out), the single k-point (0.25, 0.25), Gaussian smearing of 0.02 eV and a dipole correction. Structures were converged on r²SCAN+rVV10's own forces, to 0.03 eV/Å unless a doubt says otherwise, by our optimiser, in which a learned potential only chooses the next point. Each energy is then a single point with a search for lower electronic states, magnetic ones included. The values in HSE06-D3(BJ), rev-vdW-DF2 and RPBE are such single points on r²SCAN+rVV10's structures, and not those methods' own minima or saddles. RPBE has no dispersion term, so can put a state that dispersion binds, as it does a large adsorbed molecule, far too high.", "search": "Paths were searched with the potential PET-MAD (PET-MAD-S 1.6, learned from r²SCAN without spin), with D3(BJ) added. From 7 choices of reacting atoms it relaxed 286 poses with the bonds half made, tried to climb from 10 of them to saddles, and drove the bonds from 30 other starts, and found 19 paths, repeats included. The choices were of these sorts: the group's Cl moves to a surface Ge atom that is two bonds from its site, and its Si atom bonds to a surface Ge atom that is bonded to its site; the group's Cl moves to a surface Ge atom that is two bonds from its site, and its Si atom bonds to a surface Ge atom that is two bonds from its site; the group's Cl moves to a surface Ge atom that is three or more bonds from its site, and its Si atom bonds to a surface Ge atom that is bonded to its site; the group's Cl moves to a surface Ge atom that is three or more bonds from its site, and its Si atom bonds to a surface Ge atom that is two bonds from its site. 2 of the lowest paths were then tried in DFT. The record gives one that runs downhill from the gas if there is one, and otherwise the lowest, preferring those without side reactions. Each saddle has a negative curvature in DFT, and was followed down on both sides. A lower path, or another reaction altogether, may exist.", "zero_point_terms": "They are harmonic, from the vibrations of 13 atoms at and around the reacting bonds, with all the others held. Each is for r²SCAN+rVV10's own states, and needn't suit a method whose value is between others.", "warnings": "The optimiser's points go through the program's interface for dynamics, which can warn of a trajectory's energy whenever the search jumps to an unrelated structure. A real change of electronic state at a given structure shows against its single point, and is then listed as a doubt."}, "known_errors": ["This sort of step missed our check against measurements. Against a barrier that we estimated from the measured lifetime of SiH₃ on Si(001) and an assumed prefactor, with zero-point terms added and the lowest of our mechanisms, r²SCAN+rVV10 was 0.34 eV too low (36% of its size). On the same structures the error was 0.34 eV (37%) in HSE06-D3(BJ), 0.53 eV (56%) in rev-vdW-DF2, 0.40 eV (43%) in RPBE.", "In 94 random steps of this kind, a second search with two to four times the tries found a path more than 0.1 eV lower, or one with no barrier, in 6, where barriers averaged 1.0 eV. Six slower ones hadn't ended, and neither search can find a mechanism that wasn't among its routes.", "On our structures, mostly of non-metals, VASP's single points repeated 133 of r²SCAN+rVV10's barriers to 0.008 eV on average (1% of their mean size), and 159 reaction energies to 0.012 eV (1%). A finer k-mesh moved such values by under 0.01 eV on average (under 1%), and by 0.17 eV at most.", "Energies are electronic ones, extrapolated to no smearing, with no zero-point, thermal or entropy terms and no spin–orbit coupling. They hold for this slab and coverage, and the slab's size wasn't varied for this case."], "doubts": ["Some of these results are doubtful; see the notes after them."], "reacting_bonds": {"site_and_mechanism": "the group's Cl moves to a surface Ge atom that is three or more bonds from its site, and its Si atom bonds to a surface Ge atom that is two bonds from its site", "bonds_to_form": ["Cl147–Ge10", "Si146–Ge7"], "bonds_to_break": ["Si146–Cl147"]}, "outcome": "One saddle was found on the path.", "values": [{"quantity": "barrier", "definition": "The energy of the saddle less that of the surface before the step.", "eV": {"r²SCAN+rVV10": 1.17, "HSE06-D3(BJ)": 1.22, "rev-vdW-DF2": 1.01, "RPBE": 1.23}, "agreement": "The slab's 3 methods with dispersion span 0.21 eV, or 18% of r²SCAN+rVV10's value.", "zero_point_term_to_add_eV": {"r²SCAN+rVV10": -0.05}}, {"quantity": "reverse barrier", "definition": "The energy of the saddle less that of the path's end.", "eV": {"r²SCAN+rVV10": 0.81, "HSE06-D3(BJ)": 0.73, "rev-vdW-DF2": 0.36, "RPBE": 0.55}, "agreement": "The slab's 3 methods with dispersion span 0.45 eV, or 56% of r²SCAN+rVV10's value.", "zero_point_term_to_add_eV": {"r²SCAN+rVV10": -0.03}}, {"quantity": "reaction energy", "definition": "The energy of the path's end less that of the surface before the step. It's negative where the step releases energy. The product is the minimum in which this path ends, relaxed again from a start with unpaired spins, and may not be the lowest.", "eV": {"r²SCAN+rVV10": 0.36, "HSE06-D3(BJ)": 0.49, "rev-vdW-DF2": 0.65, "RPBE": 0.68}, "agreement": "The slab's 3 methods with dispersion agree on the sign, and span 0.29 eV, or 81% of r²SCAN+rVV10's value. RPBE, without dispersion, has the same sign as r²SCAN+rVV10.", "zero_point_term_to_add_eV": {"r²SCAN+rVV10": -0.01}}, {"quantity": "reaction energy to the lowest product found", "definition": "The same equation's energy, to the lowest product of a separate search over sites and conformers, which was built by rule and relaxed by DFT. No path to that product was calculated. This case's series take this value. Its route or site, before it relaxed: the group's Si atom bridges to a Ge atom of the next dimer along the row, and what it loses takes that dimer's other atom. In it Ge15 is bonded to Ge27, Si146, Ge16 and Ge31; Ge16 is bonded to Cl147, Ge28, Ge32 and Ge15; Si146 is bonded to H149, H148, Ge11 and Ge15; Cl147 is bonded to Ge16.", "eV": {"r²SCAN+rVV10": -0.02, "HSE06-D3(BJ)": 0.03, "rev-vdW-DF2": 0.11, "RPBE": 0.12}, "agreement": "The slab's 3 methods with dispersion lie on both sides of zero, and span 0.13 eV."}], "rate_constants": {"about": "log₁₀ of rates in s⁻¹ over one saddle at one site, by harmonic transition-state theory. Each takes its method's energies, and r²SCAN+rVV10's quantum vibrations of the atoms that the zero-point terms cover, with those under 50 cm⁻¹ raised to that. The spread is that of the methods with dispersion. It isn't the whole error, since tunnelling, other paths, anharmonic motion and the other atoms' entropy are left out. None is given where a barrier is too low for the theory, or from a molecule that the method binds by under 3kT. They haven't been checked against measurements, and aren't rates of growth or etching.", "tables": [{"of": "From the surface before the step over the saddle.", "rates": [{"celsius": 300, "log10_per_second": {"r²SCAN+rVV10": 2.4, "HSE06-D3(BJ)": 2.0, "rev-vdW-DF2": 3.8, "RPBE": 1.9}, "spread_in_decades": 1.8}, {"celsius": 400, "log10_per_second": {"r²SCAN+rVV10": 3.9, "HSE06-D3(BJ)": 3.6, "rev-vdW-DF2": 5.1, "RPBE": 3.5}, "spread_in_decades": 1.5}, {"celsius": 500, "log10_per_second": {"r²SCAN+rVV10": 5.0, "HSE06-D3(BJ)": 4.7, "rev-vdW-DF2": 6.1, "RPBE": 4.7}, "spread_in_decades": 1.4}]}, {"of": "Backwards from the path's end over the saddle.", "rates": [{"celsius": 300, "log10_per_second": {"r²SCAN+rVV10": 6.1, "HSE06-D3(BJ)": 6.8, "rev-vdW-DF2": 10.1, "RPBE": 8.5}, "spread_in_decades": 4.0}, {"celsius": 400, "log10_per_second": {"r²SCAN+rVV10": 7.2, "HSE06-D3(BJ)": 7.8, "rev-vdW-DF2": 10.6, "RPBE": 9.2}, "spread_in_decades": 3.4}, {"celsius": 500, "log10_per_second": {"r²SCAN+rVV10": 7.9, "HSE06-D3(BJ)": 8.5, "rev-vdW-DF2": 10.9, "RPBE": 9.7}, "spread_in_decades": 3.0}]}]}, "notes": ["The search met a form of the surface 0.04 eV below the one that it began from, and energies count from the lower. A state that doesn't share that form may be too high by about as much.", "Where two minima follow each other on the path, the saddle between them wasn't located. They can differ in conformation or in bonding.", "The first search's path had its top at +1.37 eV from the surface before the step in r²SCAN+rVV10, and a saddle at which none of the step's bonds was clearly changing. So the search was repeated from another seed. This record gives the second path. The first's last energy is +0.24 eV."], "states": {"about": "All of these are r²SCAN+rVV10's, unless a key names another method. An atom's number is its place in the cell, and a bonded neighbour is any atom within about 1.3 times the sum of the covalent radii, which at a saddle can be a mere contact. Energies count from the surface before the step, with any arriving gas far away. An imaginary wavenumber is from DFT's curvature along a direction that the optimiser's model gave, so its size is a lower limit. Stiff vibrations are the harmonic ones above 1300 cm⁻¹, of the atoms around the reacting bonds alone. Bader's charges are left out where their basins were doubtful, and on a slab with covalent bonds between like atoms, where their signs can mislead. Löwdin's are on another scale, and are too positive by the electrons that their orbitals miss, as their mean shows. Atoms' moments are Hirshfeld's. A slab's gap and edges are those of the whole thin slab at its k-points, surface states and underside included, so they aren't the material's own. Those points omit Γ, so they can overstate even the slab's gap, and serve only to compare states. The dipole is the whole cell's, and is positive where its positive end is on top.", "in_order": [{"state": "the surface before the step", "is": "a minimum", "energy_eV": 0.0, "lengths_Å": {"Cl147–Ge10": 3.57, "Si146–Ge7": 4.86, "Si146–Cl147": 2.08}, "stiff_vibrations_per_cm": [2217, 2234], "bonded_neighbours_Å": {"Ge7": "Ge19 2.42, Ge23 2.43, Ge8 2.52", "Ge10": "Ge22 2.42, Ge26 2.42, Ge9 2.53", "Si146": "H149 1.48, H148 1.48, Cl147 2.08, Ge11 2.36", "Cl147": "Si146 2.08"}, "loewdin_charges_e": {"Ge7": 0.21, "Ge10": 0.21, "Si146": 0.67, "Cl147": -0.26, "mean of all atoms": 0.03}, "gap_eV": {"r²SCAN+rVV10": 0.83, "HSE06-D3(BJ)": 1.2}, "band_edges_from_the_vacuum_eV": {"r²SCAN+rVV10": {"highest_filled": -5.23, "lowest_empty": -4.4}, "HSE06-D3(BJ)": {"highest_filled": -5.34, "lowest_empty": -4.15}}, "dipole_e_Å": -0.25}, {"state": "the path's start", "is": "a minimum", "energy_eV": 0.0, "lengths_Å": {"Cl147–Ge10": 3.57, "Si146–Ge7": 4.84, "Si146–Cl147": 2.08}}, {"state": "the saddle", "is": "a saddle", "energy_eV": 1.17, "lengths_Å": {"Cl147–Ge10": 2.32, "Si146–Ge7": 3.6, "Si146–Cl147": 2.92}, "angles_deg": {"Si146–Cl147–Ge10": 103, "Cl147–Si146–Ge7": 155}, "imaginary_wavenumber_per_cm": 161, "stiff_vibrations_per_cm": [2169, 2210], "bonded_neighbours_Å": {"Ge7": "Ge19 2.42, Ge23 2.45, Ge8 2.53", "Ge10": "Cl147 2.32, Ge26 2.44, Ge22 2.46, Ge9 2.63", "Si146": "H148 1.48, H149 1.49, Ge11 2.33, Ge23 2.71", "Cl147": "Ge10 2.32"}, "loewdin_charges_e": {"Ge7": 0.2, "Ge10": 0.24, "Si146": 0.51, "Cl147": -0.27, "mean of all atoms": 0.03}, "gap_eV": {"r²SCAN+rVV10": 0.77, "HSE06-D3(BJ)": 1.12}, "dipole_e_Å": -0.34, "other_bonds_since_the_reactants": "Ge23–Si146 formed"}, {"state": "intermediate 1", "is": "a minimum", "energy_eV": 0.84, "lengths_Å": {"Cl147–Ge10": 2.22, "Si146–Ge7": 3.16, "Si146–Cl147": 4.03}, "other_bonds_since_the_reactants": "Ge23–Si146 formed"}, {"state": "the path's end", "is": "a minimum", "energy_eV": 0.36, "lengths_Å": {"Cl147–Ge10": 2.2, "Si146–Ge7": 2.45, "Si146–Cl147": 4.31}, "stiff_vibrations_per_cm": [2174, 2201], "bonded_neighbours_Å": {"Ge7": "Ge23 2.44, Ge8 2.51, Ge19 2.52, Si146 2.45", "Ge10": "Cl147 2.20, Ge26 2.44, Ge22 2.45, Ge9 2.53", "Si146": "H148 1.49, H149 1.49, Ge11 2.45, Ge7 2.45", "Cl147": "Ge10 2.20"}, "loewdin_charges_e": {"Ge7": -0.04, "Ge10": 0.3, "Si146": 0.41, "Cl147": -0.27, "mean of all atoms": 0.03}, "moments_muB": {"cell": 0.0, "Ge8": 0.53, "Ge9": -0.51}, "gap_eV": {"r²SCAN+rVV10": 0.65, "HSE06-D3(BJ)": 0.97}, "dipole_e_Å": -0.39}]}, "structures": {"about": "Positions in Å of the reacting groups and the atoms that hold them, with the vacuum along +z. The slab is periodic in its plane, so two bonded atoms may be printed a cell apart. The minima and saddles are r²SCAN+rVV10's.", "the path's start": "Ge7 8.91 3.89 15.05; Ge8 11.29 3.95 15.89; Ge9 0.58 7.88 15.88; Ge10 2.96 7.88 15.03; Ge11 8.67 7.88 15.41; Ge19 7.96 1.83 14.22; Ge22 3.86 5.78 14.22; Ge23 7.95 5.92 14.14; Ge26 3.86 9.98 14.22; Si146 7.72 7.85 17.58; Cl147 5.66 7.85 17.37; H148 8.09 6.62 18.32; H149 8.08 9.05 18.36", "the saddle": "Ge7 8.91 3.86 15.04; Ge8 11.28 3.93 15.90; Ge9 0.70 7.87 15.99; Ge10 3.25 7.89 15.36; Ge11 8.61 7.94 15.34; Ge19 7.93 1.80 14.22; Ge22 3.87 5.80 14.20; Ge23 7.98 5.87 13.99; Ge26 3.84 9.95 14.20; Si146 7.04 6.61 16.42; Cl147 4.60 8.00 17.25; H148 5.83 6.09 15.76; H149 7.50 5.71 17.51", "the path's end": "Ge7 8.54 4.14 15.46; Ge8 11.05 4.00 15.46; Ge9 0.80 7.88 15.48; Ge10 3.32 7.89 15.33; Ge11 8.60 7.62 15.48; Ge19 7.95 1.94 14.36; Ge22 3.90 5.78 14.22; Ge23 8.06 5.90 13.84; Ge26 3.84 9.99 14.21; Si146 7.84 5.89 17.02; Cl147 4.07 7.94 17.40; H148 6.35 5.91 17.00; H149 8.31 5.89 18.43"}, "notes_on_the_results": {"doubts": ["A further relaxation, which began with an unpaired electron on each lone dangling bond, lowered the path's end by 0.42 eV in r²SCAN+rVV10, and the values use that form. The way to it wasn't calculated, and any other state with two such bonds may be too high by about as much."]}, "run_times": ["relaxations with the learned potential PET-MAD and D3(BJ) (149 atoms): 33 s on 8 vCPUs (AMD EPYC).", "r²SCAN+rVV10 relaxation in our DFT code, with the learned potential PET-MAD choosing the steps, 18 runs (149 to 151 atoms): 101 to 1,352 s each on 16 vCPUs (AMD EPYC, Intel Xeon).", "r²SCAN+rVV10 single point in our DFT code, with a search for lower electronic states, 23 runs (149 atoms): 202 to 2,041 s each on 16 vCPUs (AMD EPYC, Intel Xeon, Intel Xeon 6975P-C).", "search for the step's paths with the learned potential PET-MAD and D3(BJ), 2 runs (149 atoms): 2,810 to 5,018 s each on 16 vCPUs (AMD EPYC).", "r²SCAN+rVV10 search for saddles and their ends in our DFT code, with the learned potential PET-MAD choosing the steps, 2 runs (149 atoms): 12,019 to 14,975 s each on 16 vCPUs (Intel Xeon).", "rev-vdW-DF2 single point in our DFT code, with a search for lower electronic states, 2 runs (149 atoms): 313 to 330 s each on 16 vCPUs (AMD EPYC 9755, Intel Xeon).", "RPBE single point in our DFT code, with a search for lower electronic states, 2 runs (149 atoms): 230 to 291 s each on 16 vCPUs (AMD EPYC 9755, Intel Xeon).", "HSE06-D3(BJ) single point in our DFT code, with a search for lower electronic states, 2 runs (149 atoms): 39 to 53 s each on one H100.", "rev-vdW-DF2 single points on 2 structures in our DFT code, with a search for lower electronic states, 2 runs (149 atoms): 645 to 2,876 s each on 16 vCPUs (Intel Xeon).", "RPBE single points on 2 structures in our DFT code, with a search for lower electronic states, 2 runs (149 atoms): 788 to 1,067 s each on 16 vCPUs (Intel Xeon).", "a run of our DFT code that needed more memory (149 atoms): 863 s on 16 vCPUs (AMD EPYC).", "HSE06-D3(BJ) single points on 2 structures in our DFT code, with a search for lower electronic states (149 atoms): 4,517 s on 32 vCPUs (Intel Xeon).", "r²SCAN+rVV10 force constants by finite differences in our DFT code, 6 runs (149 atoms): 2,440 to 12,423 s each on 16 vCPUs (AMD EPYC 9755, Intel Xeon).", "HSE06-D3(BJ) single points on 2 structures in our DFT code, with a search for lower electronic states (149 atoms): 88 s on one H100.", "search for the lowest product with the learned potential PET-MAD and D3(BJ) (149 atoms): 309 s on 16 vCPUs (AMD EPYC)."]}